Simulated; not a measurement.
{"formula": "RuI3", "space_group": "R-3", "property": "magnetic ground state among collinear orders", "method": {"name": "r²SCAN+rVV10", "program": "dft", "known_error": "On oxides and halides that come out as metals without a U in our tests, it told rightly whether a magnet has a net moment or is an antiferromagnet in 25 of 44, and gave moments to 32 of 38 that have no magnetic order. Its competing phases and elements may have used any of our builds. Put on one zero, their energies agreed within 0.13 meV per atom in nine of ten, but about one magnetic run in fifty ended in another state."}, "notes": ["The moments are spins alone, and a site's is that within a sphere whose radius is about 0.4 of its atom's shortest bond. That holds only a third to three quarters of a 4d or 5d ion's spin.", "The values with spin–orbit coupling rest on a further run, with no atom moved and the spins started along c. All the others leave it out.", "Without a U, r²SCAN+rVV10 can turn an insulating oxide or halide with moments into a metal.", "The magnetic orders were compared without spin–orbit coupling, which is strong on Ru, and can change which is lowest.", "r²SCAN+rVV10 can give a metal moments that are too large, or that the real one lacks, and can choose the wrong order."], "caution": "Some of these results are doubtful; see the notes after them.", "values": {"magnetic_order": "ferromagnetic", "kind_of_order_is_decided_in_this_method": true, "net_moment_μB_per_formula_unit": 1.0, "magnetisation_T": 0.089, "site_moments_μB": {"Ru": 0.62, "I": 0.07}, "spin_polarisation_at_fermi_level_percent": -98, "whole_band_gap_of_the_insulating_spin_eV": 1.55, "with_spin_orbit": {"sizes_of_spin_moments_μB": {"Ru": 0.56}, "net_spin_moment_μB_per_formula_unit": 0.9}, "without_it_on_the_same_k_points": {"sizes_of_spin_moments_μB": {"Ru": 0.62}, "net_spin_moment_μB_per_formula_unit": 1.0}, "list_of_orders": [{"order": "parallel spins", "energy_meV_per_magnetic_atom": 0}, {"order": "spins opposed in none of the Ru–Ru pairs at 3.96 Å and all at 6.39 Å", "energy_meV_per_magnetic_atom": 7.8}, {"order": "spins opposed in 1/3 of the Ru–Ru pairs at 3.96 Å and none at 6.39 Å", "energy_meV_per_magnetic_atom": 26}, {"order": "spins opposed in 1/3 of the Ru–Ru pairs at 3.96 Å and all at 6.39 Å", "energy_meV_per_magnetic_atom": 26}, {"order": "spins opposed in all of the Ru–Ru pairs at 3.96 Å and none at 6.39 Å (0.2 μB on Ru)", "energy_meV_per_magnetic_atom": 45}]}, "structure": {"cell": {"a": 6.866, "c": 19.172}, "sites": [["Ru", "6c", 0, 0, 0.1665], ["I", "18f", 0.0014, 0.3585, 0.4211]], "relaxed_in": "r²SCAN+rVV10", "starting_structure": "a calculated one from the Alexandria database"}, "ground_state": {"method": "r²SCAN+rVV10", "program": "dft", "energy_above_hull_meV_per_atom": 0}, "notes_on_the_results": {"notes": ["By their coarse meshes of k-points, the list's energies can be several meV off.", "The polarisation is averaged over about 0.1 eV, and is negative since it favours the minority spin.", "This is the lowest state found from 17 collinear starts. The list's distances and energies, per Ru, are from rougher runs with fewer k-points, on the structure relaxed from parallel spins. With the two compared states relaxed and with the full k-points, the best other state lies 7.3 meV per Ru higher. The list leaves out further states, from +31 up.", "The Ru ions lie on a symmetry axis and, by a rough count from the net moment, may have their d level partly filled. Uniform strains that split it led to no clearly lower state, but no run started from a Jahn–Teller distortion that alternates from ion to ion. So r²SCAN+rVV10 could have missed a gap that needs such a distortion, or an order of the orbitals or charges.", "It is a half-metal, with its gap in the majority spin."]}}